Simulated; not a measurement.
{"formula": "CuAlSe2", "space_group": "I-42d", "property": "point defect", "of": {"defect": "Se on Al's site"}, "method": {"name": "HSE06 supercell at one k-point, with the atoms held where r²SCAN left them after a search in PBEsol, and corrected for its size", "program": "VASP 6.6.1, with our DFT code for the band gap and the permittivities, and pydefect 0.10.1 for the correction", "known_error": "This sort of defect wasn't checked systematically, but donors' levels deeper than 0.1 eV were 0.3 eV from measured ones on average, and anion vacancies' 0.5 eV."}, "notes": ["Charges from +3 to −3 were calculated, in a supercell of 48 atoms whose images lie 10.4 Å apart. There, at one k-point, VASP relaxed 24 defect structures with PBEsol, and then, with r²SCAN, the best at each charge that the defect held. A relaxation stops, often at its first step in the second functional, once it is predicted to gain under 4 meV more in the first or 8 meV in the second, and that gain is counted. One that runs out of steps may have up to 50 meV left. The size correction (after Kumagai and Oba) uses a static permittivity of 8.8 to 9.0 by axis.", "Only the nearest neighbours are listed, so longer bonds may be left out.", "The remaining notes are on the crystal's structure and ground state.", "r²SCAN puts Cu's and Ag's filled d levels too high, so such a compound's gap is typically 0.6 to 1.1 eV too narrow, and can close."], "caution": "Some of these results are doubtful; see the notes after them.", "structure": {"cell": {"a": 5.595, "c": 11.046}, "sites": [["Cu", "4a", 0, 0, 0], ["Al", "4b", 0, 0, 0.5], ["Se", "8d", 0.2526, 0.25, 0.125]], "relaxed_in": "r²SCAN", "starting_structure": "a measured one from the Crystallography Open Database"}, "values": {"host_band_gap_eV": 2.28, "stable_charges": [1, 0, -1, -2, -3], "transition_levels": [{"charges": "+1/0", "above_valence_band_eV": 0.37, "below_conduction_band_eV": 1.91}, {"charges": "0/-1", "above_valence_band_eV": 0.94, "below_conduction_band_eV": 1.34}, {"charges": "-1/-2", "above_valence_band_eV": 1.72, "below_conduction_band_eV": 0.56}, {"charges": "-2/-3", "above_valence_band_eV": 2.06, "below_conduction_band_eV": 0.22}]}, "ground_state": {"method": "r²SCAN", "program": "our DFT code", "energy_above_hull_meV_per_atom": 0, "magnetic_order": "none"}, "notes_on_the_results": {"notes": ["VASP then ran HSE06 on five of the defect's structures and on the perfect cell, with the atoms held. Those are the states that were stable in r²SCAN or might become so, and the hybrid hasn't tested any other charge. The valence-band top is the perfect cell's highest level, moved by r²SCAN's step from its k-point to the true top, and the gap of 2.3 eV is HSE06's by our DFT code.", "As the Fermi level rises through the gap, the defect's charge goes from +1 to 0, then −1, then −2, then −3. (+1/0) lies 0.37 eV above the valence-band top and 1.91 eV below the conduction-band bottom. (0/−1) lies 0.94 eV above the valence-band top and 1.34 eV below the conduction-band bottom. (−1/−2) lies 1.72 eV above the valence-band top and 0.56 eV below the conduction-band bottom. (−2/−3) lies 2.06 eV above the valence-band top and 0.22 eV below the conduction-band bottom.", "Counting from the valence-band top, the study from r²SCAN's energies, in the same gap, has (+1/0) at 0.56 eV; (0/−1) at 1.18 eV; (−1/−2) at 1.65 eV; (−2/−3) at 2.22 eV.", "At a charge of +1, it has 4 Se at 2.61 to 2.65 Å, where Al had 4 Se at 2.40 Å. At a charge of 0, with one unpaired electron and 59% of the atoms' spin on two Se, it has 3 Se at 2.53 to 2.60 Å, where Al had 4 Se at 2.40 Å, and lies 0.7 Å off the site. At a charge of −1, it has 3 Se at 2.51 to 2.64 Å and 1 Al at 2.97 Å, where Al had 4 Se at 2.40 Å, and lies 0.9 Å off the site. At a charge of −2, with one unpaired electron and 69% of the atoms' spin on two Se and one Cu, it has 2 Se at 2.47 to 2.71 Å, 1 Al at 2.51 Å and 1 Cu at 2.66 Å, where Al had 4 Se at 2.40 Å, and lies 1.4 Å off the site, and one Se atom has moved 1.1 Å away from the defect's site. At a charge of −3, it has 2 Al at 2.52 to 2.95 Å and 2 Se at 2.56 to 2.62 Å, where Al had 4 Se at 2.40 Å, and lies 1.4 Å off the site, and 2 Se atoms have moved 0.6 to 0.8 Å away from the defect's site.", "So near the conduction-band bottom, and at so high a charge, (−2/−3) may not lie in the gap at all, given the error of the correction for the cell's size."]}, "run_times": {"this_property": ["Our DFT code, r²SCAN single point (8 atoms, 75 k-points): 9 s on 4 vCPUs (Intel Xeon).", "Our DFT code, HSE06 single point with band energies (8 atoms, 75 k-points, bands at 1 k-point): 74 s on 16 vCPUs (Intel Xeon).", "Our DFT code, r²SCAN single point with band energies (8 atoms, 147 k-points, bands at 4 k-points): 14 s on 4 vCPUs (Intel Xeon).", "Our DFT code, r²SCAN DFPT Γ-point phonons, permittivity and Born charges with their ground state (8 atoms, 5×5×5 k-mesh, 6×6×6 k-mesh for the field's response in a reduced basis): 4.8 min on 16 vCPUs (Intel Xeon).", "pydefect, finite-size charge corrections, 29 runs: 2 to 3 s each on 4 vCPUs (AMD EPYC), summing to 72 s.", "Its runs, timed or not, include those on the perfect crystal, and the semilocal search for the defect's structures."]}}